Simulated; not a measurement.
{"formula": "ZnCo2Cl6", "space_group": "C2/c", "property": "magnetic ordering temperature, exchange couplings and magnons", "method": {"name": "r²SCAN+U+rVV10 (U = 2.3 eV on Co) fit to collinear orders' energies, with a classical Monte Carlo", "program": "The DFT code and UppASD 6.0.2", "known_error": "On oxides and fluorides with a U it was mostly too low, and came within a quarter of the measured ordering temperature for 7 of 9 in our first test but only 1 of 11 in a second, where it gave 0.1 to 2 times the measured one, and it was far too high for a ferromagnetic iodide."}, "notes": ["The couplings are from the energies of collinear orders, with the relaxed crystal held. 21 runs were made, in cells of up to 36 atoms. The k-meshes have 12 to 24 points.", "The magnons are from linear spin-wave theory without anisotropy.", "The Curie–Weiss temperature is much rougher than an ordering temperature, and can have the wrong sign where couplings compete.", "A coupling's neighbours are the number of such pairs that an atom of its first site has, on average.", "With the same couplings, quantum spins S would have mean-field and Curie–Weiss temperatures (S + 1)/S times as large as these classical ones.", "With a U the couplings and magnons may still be too strong. Classical spins order too low, which can hide that in the temperature.", "The remaining notes are on the crystal's structure and ground state.", "In our tests on five chlorides and bromides, the gap in r²SCAN with a U was up to 1.5 eV too narrow.", "r²SCAN+U+rVV10 can choose the wrong magnetic order, or give one to a crystal that really has none."], "caution": "The crystal's structure or ground state is in some doubt; see the notes after the results.", "structure": {"cell": {"a": 12.886, "b": 13.092, "c": 5.854, "beta": 116.8}, "sites": [["Zn", "4e", 0, 0.1855, 0.25], ["Co", "8f", 0.1972, 0.4157, 0.3276], ["Cl", "8f", 0.1135, 0.0886, 0.5976], ["Cl", "8f", 0.1191, 0.2666, 0.1192], ["Cl", "8f", 0.1398, 0.4262, 0.6436]], "relaxed_in": "r²SCAN+U+rVV10 (U = 2.3 eV on Co)", "starting_structure": "a calculated one from the Alexandria database"}, "values": {"neel_temperature_K": 10, "mean_field_temperature_K": 26, "curie_weiss_temperature_K": -29, "model_keeps_the_order": true, "magnon_bandwidth_meV": 4.4, "fastest_magnon_speed_km_per_s": 1.8, "slowest_magnon_speed_km_per_s": 1.1, "mean_spins_with_what_they_induce_μB": {"Co": 3.0}, "chief_couplings": [{"pair": "Co–Co", "distance_Å": 3.67, "neighbours": 2, "spins": "opposed", "J_meV": -3.11}, {"pair": "Co–Co", "distance_Å": 4.72, "neighbours": 1, "spins": "opposed", "J_meV": -0.08}, {"pair": "Co–Co", "distance_Å": 5.28, "neighbours": 1, "spins": "opposed", "J_meV": -0.12}, {"pair": "Co–Co", "distance_Å": 5.85, "neighbours": 2, "spins": "parallel", "J_meV": -0.11}, {"pair": "Co–Co", "distance_Å": 6.33, "neighbours": 1, "spins": "opposed", "J_meV": -0.08}, {"pair": "Co–Co", "distance_Å": 6.37, "neighbours": 1, "spins": "parallel", "J_meV": -0.14}, {"pair": "Co–Co", "distance_Å": 7.11, "neighbours": 1, "spins": "parallel", "J_meV": -0.1}, {"pair": "Co–Co", "distance_Å": 7.2, "neighbours": 2, "spins": "opposed", "J_meV": -0.25}, {"pair": "Co–Co", "distance_Å": 7.46, "neighbours": 1, "spins": "opposed", "J_meV": -0.11}]}, "ground_state": {"method": "r²SCAN+U+rVV10", "program": "dft", "energy_above_hull_meV_per_atom": 62, "magnetic_order": "antiferromagnetic"}, "notes_on_the_results": {"notes": ["They are fitted to E = −Σ J e·e over pairs of unit vectors, so a positive J favours parallel spins. There are 12 couplings, out to 7.5 Å, which take in those of longer bonds. Of the couplings, 3 are too small to tell from none, and taken as none. The fit misses the energies by 0.01 meV per spin, where those energies span 7.1 meV per spin.", "All of one atom's couplings add up to: Co +6.66 meV. In such a sum each counts as positive where it favours this order. In the model, parallel spins lie 7.1 meV per spin above this order, with the structure held.", "In the model this order is stable against every small turn, so no spiral, canting or other order lies lower.", "The remaining notes are on the crystal's structure and ground state.", "The crystal's relaxation moved far from the starting structure."]}, "run_times": {"this_property": ["r²SCAN+U+rVV10 single point, 21 runs (spin-polarised): from 14 s (18 atoms, 24 k-points) to 62 s (36 atoms, 12 k-points) on 16 vCPUs, summing to 11 min.", "UppASD, classical Heisenberg Monte Carlo temperature scan with the model's ground state and spin waves (4 spins and 24 couplings per cell, supercells of some thousands of spins): 18 s on 16 vCPUs (AMD EPYC).", "Together these used 2.9 vCPU-hours."]}}